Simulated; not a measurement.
{"formula": "C16H15ClN2OS", "space_group": "P-1", "property": "relaxed structure and formation energy", "method": {"name": "r²SCAN+rVV10", "program": "dft", "known_error": "On molecular and organic crystals with hydrogen in our tests, none with a Hubbard U, it put 14 formation energies 0.1 eV per atom below their measured enthalpies, and made volumes 5% too small, on average. Its competing phases and elements may have used any of our builds. Put on one zero, their energies agreed within 0.13 meV per atom in nine of ten, but about one magnetic run in fifty ended in another state."}, "notes": ["The hull is built from a list of measured and predicted phases of these elements, in the same method. Most of those were relaxed by a learned potential and then loosely by DFT, which in a few left the potential's cell as it was.", "The formation energy leaves out zero-point energy, which matters with so much hydrogen, and in our tests those of compounds rich in N–H bonds lay 0.06 to 0.19 eV per atom below their measured enthalpies.", "The cohesive energy is relative to free atoms, and not to free molecules.", "An organic compound can lie far above the hull and still keep, since its bonds change only over high barriers.", "The groups are judged by their atoms' distances, and leave out bonds to metals.", "A label such as C1 counts that element's sites, in the structure's order.", "The formation energy is relative to graphite, H₂ molecules, O₂ molecules, N₂ molecules, orthorhombic S₈ and Cl₂ molecules.", "Our list of phases has no other structure of this formula, so none was compared.", "In a crystal of molecules, the gap in r²SCAN+rVV10 was typically 35 to 45% narrower than by G₀W₀ in our tests."], "values": {"formation_energy_eV_per_atom": -0.105, "energy_above_hull_meV_per_atom": 205, "cohesive_energy_eV_per_atom": 4.97, "band_gap_eV": 2.98, "gap_is_direct": true, "least_direct_gap_eV": 2.98, "density_g_per_cm3": 1.41, "volume_Å3_per_atom": 10.43, "magnetic_order": "none", "covalent_groups_of_non_metals_per_formula_unit": {"C16H15ClN2OS": 1}, "dimensions_of_bonding": 0, "is_polar": false, "nearest_neighbours_Å": {"H–N": 1.02, "C–H": 1.08, "C–O": 1.23, "C–N": 1.33, "C–C": 1.38, "C–S": 1.68, "C–Cl": 1.74}, "neighbours": {"C1, C11 and C15": "3 C at 1.39 to 1.50 Å", "C2": "2 C at 1.39 Å (121° apart) and 1 Cl at 1.74 Å", "C3, C5, C6, C7, C8, C9 and C10": "1 H at 1.08 to 1.09 Å and 2 C at 1.38 to 1.39 Å (C–C–C 119 to 121°)", "C4": "1 O at 1.23 Å, 1 N at 1.37 Å and 1 C at 1.49 Å", "C12 and C13": "3 H at 1.09 to 1.10 Å and 1 C at 1.50 Å", "C14": "2 C at 1.39 and 1.40 Å and 1 N at 1.43 Å", "C16": "2 N at 1.33 and 1.38 Å (117° apart) and 1 S at 1.68 Å", "H1, H2, H3, H4, H5, H6, H7, H10, H11, H12, H13, H14 and H15": "1 C at 1.08 to 1.10 Å", "H8": "1 N at 1.02 Å, facing 1 O at 1.89 Å (N–H···O 134°)", "H9": "1 N at 1.03 Å, facing 1 S at 2.28 Å (N–H···S 166°)", "O": "1 C at 1.23 Å", "N1 and N2": "1 H at 1.02 to 1.03 Å and 2 C at 1.33 to 1.43 Å (C–N–C 124 to 129°)", "S": "1 C at 1.68 Å", "Cl": "1 C at 1.74 Å"}, "lowest_mixture_of_other_formulas": [{"formula": "C", "share_of_atoms": 0.41}, {"formula": "CH4", "space_group": "I-43m", "share_of_atoms": 0.174, "formation_energy_eV_per_atom": -0.258, "structure_is_from": "the Materials Project"}, {"formula": "NH4Cl", "space_group": "P-43m", "share_of_atoms": 0.167, "formation_energy_eV_per_atom": -0.706, "structure_is_from": "the Materials Project"}, {"formula": "(NH4)2S", "space_group": "Fm-3m", "share_of_atoms": 0.115, "formation_energy_eV_per_atom": -0.377, "structure_is_from": "OQMD"}, {"formula": "H2O", "space_group": "R-3", "share_of_atoms": 0.083, "formation_energy_eV_per_atom": -1.067, "structure_is_from": "the Materials Project"}, {"formula": "(NH4)2S5", "space_group": "P2_1/c", "share_of_atoms": 0.052, "formation_energy_eV_per_atom": -0.3, "structure_is_from": "the Materials Project"}], "energy_above_that_mixture_meV_per_atom": 205}, "structure": {"cell": {"a": 7.381, "b": 9.346, "c": 12.51, "alpha": 108.69, "beta": 98.01, "gamma": 107.81}, "sites": [["C", "2i", 0.023, 0.2461, 0.1715], ["C", "2i", 0.0053, 0.6137, 0.8302], ["C", "2i", 0.1152, 0.4887, 0.1275], ["C", "2i", 0.1011, 0.8615, 0.779], ["C", "2i", 0.1412, 0.8948, 0.3998], ["C", "2i", 0.1468, 0.776, 0.4429], ["C", "2i", 0.174, 0.2082, 0.1283], ["C", "2i", 0.2627, 0.4477, 0.0829], ["C", "2i", 0.292, 0.3074, 0.0826], ["C", "2i", 0.2862, 0.9532, 0.3486], ["C", "2i", 0.2961, 0.7145, 0.4358], ["C", "2i", 0.2994, 0.5882, 0.4849], ["C", "2i", 0.4007, 0.2995, 0.6297], ["C", "2i", 0.4341, 0.89, 0.3391], ["C", "2i", 0.4423, 0.7705, 0.3817], ["C", "2i", 0.4498, 0.0406, 0.8181], ["H", "2i", 0.0254, 0.9431, 0.4063], ["H", "2i", 0.0337, 0.7302, 0.4835], ["H", "2i", 0.0951, 0.5996, 0.1298], ["H", "2i", 0.1963, 0.099, 0.1292], ["H", "2i", 0.186, 0.5686, 0.5317], ["H", "2i", 0.2737, 0.471, 0.416], ["H", "2i", 0.2859, 0.0477, 0.3164], ["H", "2i", 0.2731, 0.9856, 0.6621], ["H", "2i", 0.3278, 0.9355, 0.9241], ["H", "2i", 0.2984, 0.2607, 0.5443], ["H", "2i", 0.3154, 0.2643, 0.6877], ["H", "2i", 0.3551, 0.5281, 0.0492], ["H", "2i", 0.4077, 0.2757, 0.0483], ["H", "2i", 0.4422, 0.6243, 0.5457], ["H", "2i", 0.4666, 0.4325, 0.6646], ["O", "2i", 0.0346, 0.8716, 0.6875], ["N", "2i", 0.292, 0.9477, 0.8457], ["N", "2i", 0.4159, 0.0447, 0.7117], ["S", "2i", 0.3329, 0.8597, 0.0802], ["Cl", "2i", 0.1915, 0.5632, 0.7765]], "relaxed_in": "r²SCAN+rVV10", "before_relaxation": {"source": "a measured one from the Crystallography Open Database", "space_group": "P-1", "cell": {"a": 7.489, "b": 9.338, "c": 12.7, "alpha": 107.74, "beta": 98.67, "gamma": 106.36}, "sites": [["C", "2i", 0.01, 0.2475, 0.1702], ["C", "2i", 0.0107, 0.6098, 0.8318], ["C", "2i", 0.1119, 0.4883, 0.1264], ["C", "2i", 0.1141, 0.8525, 0.7773], ["C", "2i", 0.1411, 0.9076, 0.3966], ["C", "2i", 0.1467, 0.7854, 0.4363], ["C", "2i", 0.1538, 0.201, 0.1281], ["C", "2i", 0.2535, 0.4399, 0.0837], ["C", "2i", 0.2751, 0.2965, 0.0838], ["C", "2i", 0.2842, 0.968, 0.3481], ["C", "2i", 0.293, 0.7216, 0.4286], ["C", "2i", 0.2956, 0.5909, 0.4745], ["C", "2i", 0.407, 0.2923, 0.6359], ["C", "2i", 0.4293, 0.9026, 0.3381], ["C", "2i", 0.4374, 0.7794, 0.3769], ["C", "2i", 0.4515, 0.033, 0.8166], ["H", "2i", 0.0396, 0.9494, 0.4027], ["H", "2i", 0.0481, 0.7445, 0.4696], ["H", "2i", 0.0988, 0.5869, 0.1272], ["H", "2i", 0.1695, 0.1041, 0.1296], ["H", "2i", 0.1916, 0.5722, 0.5127], ["H", "2i", 0.2771, 0.492, 0.4112], ["H", "2i", 0.2834, 0.0531, 0.3221], ["H", "2i", 0.3028, 0.9814, 0.6655], ["H", "2i", 0.3209, 0.9427, 0.9152], ["H", "2i", 0.3227, 0.264, 0.5602], ["H", "2i", 0.3313, 0.2504, 0.6833], ["H", "2i", 0.3371, 0.5052, 0.054], ["H", "2i", 0.3721, 0.264, 0.0538], ["H", "2i", 0.4198, 0.6236, 0.5295], ["H", "2i", 0.4658, 0.4093, 0.6724], ["O", "2i", 0.0537, 0.8529, 0.6826], ["N", "2i", 0.2977, 0.9424, 0.8451], ["N", "2i", 0.4212, 0.0289, 0.7097], ["S", "2i", 0.3408, 0.8609, 0.0818], ["Cl", "2i", 0.191, 0.5514, 0.7801]]}}, "measured": ["Measured at 123 K: a = 7.489 Å, b = 9.338 Å, c = 12.700 Å, α = 107.74°, β = 98.67° and γ = 106.36° (Rauf et al., Acta Crystallographica E, 2012; COD 2236912). The relaxed volume is 4.2% smaller. In the measured cell, the relaxed fractional coordinates put every atom within 0.29 Å of its measured place."], "notes_on_the_results": {"notes": ["DFT reaches this structure both by itself and after a learned potential has taken the relaxation's first steps. No distortion of lower symmetry was looked for, except any that an order of spins or orbitals brings, so the crystal may be unstable against one.", "The strongest bonds, judged by their lengths, form separate C₁₆H₁₅ON₂SCl groups, and the shortest contact between those is H–S at 2.28 Å. Between atoms other than H it is C–O at 3.20 Å.", "No moments survive from a start with parallel spins.", "The band gap is direct, at the zone-boundary point k = (0, 0, 0.5). The valence bands are as high at a point near k = (0.26, 0.05, −0.45), to within 0.01 eV. The conduction bands are as low at Γ, to within 0.01 eV. Here k is in the reciprocal axes of the conventional cell."]}, "run_times": {"relaxation_and_ground_state": ["The learned potential PET-MAD, first guess at the structure, which DFT may not use (72 atoms): 49 s on 4 vCPUs (AMD EPYC).", "r²SCAN+rVV10 single point, 2 runs (72 atoms, spin-polarised): 14 s (12 k-points) and 47 s (18 k-points) on 16 vCPUs.", "r²SCAN+rVV10 relaxation, 5 runs (72 atoms): from 20 s (60 k-points, 2 steps) to 88 s (12 k-points, 13 steps) on 16 vCPUs, summing to 4.1 min.", "r²SCAN+rVV10 single point with band energies, 2 runs (72 atoms, 18 k-points): 47 s (bands at 53 k-points) and 72 s (bands at 95 k-points) on 16 vCPUs (Intel Xeon).", "Together these used 1.9 vCPU-hours."]}}